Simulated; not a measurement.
{"formula": "LiLa2Al3", "space_group": "R-3m", "property": "optical response and colour of a metal", "method": {"name": "r²SCAN", "program": "dft", "known_error": "In our tests on 21 metals, its reflectance near 633 nm missed the measured one by 4 percentage points in the median, but by 19 to 28 in copper, TiN and AuAl₂, and in an earlier test by 38 in VN."}, "notes": ["The spectrum is that of independent particles, without local fields or spin–orbit coupling. The free electrons' damping isn't calculated, but taken as 0.1 eV. The transitions between bands are smeared by 0.1 eV, and their lifetimes, which would smooth peaks and dips, are left out.", "A reflectance is a flat surface's at normal incidence, and the colour is that of its mirror reflection in daylight. They and ε are means over polarisations. The film is free-standing and has that mean ε, and the sunlight is AM1.5G. The sphere is far smaller than the wavelength, and a value for a range is a mean over photon energy. The dip is the lowest clear local minimum from 390 to 750 nm, and its place is only rough.", "r²SCAN misplaces the f levels of La, so the transitions from or to them are unreliable.", "The lowest plasmon is taken as the first energy at which ε₁ rises through zero with an ε₂ under 2, or under 5 if that zero is sharp. The strongest peak of energy loss can lie far higher. Over 8 eV ε₁ often grazes zero, so the plasmon can be many eV wide, and another zero could have counted. Its energy hasn't been tested against measurement."], "values": {"unscreened_plasma_energy_of_free_electrons_eV": 4.13, "least_unscreened_plasma_energy_over_polarisations_eV": 2.91, "polarisation_of_plasmon_and_onset": "across c", "lowest_plasmon_eV": 12.35, "interband_onset_eV": null, "reflectance_percent": {"450 nm": 63, "550 nm": 65, "633 nm": 62, "650 nm": 61}, "permittivity_at_633_nm": {"ε1": -4.1, "ε2": 29}, "dip_in_reflectance": {"wavelength_nm": 700, "reflectance_percent": 61}, "interband_ε2": {"0.5 eV": 38, "0.75 eV": 40, "1 eV": 43, "1.25 eV": 42, "1.5 eV": 30, "2 eV": 29, "3 eV": 11, "5 eV": 6.2}, "plasmonic_quality_−ε1/ε2_at_633_nm": 0.14, "colour_CIELAB": {"L*": 84, "a*": -3, "b*": 1, "C*": 3}, "sunlight_absorbed_by_an_opaque_piece_percent": 36, "daylight_through_a_10_nm_film_percent": 17, "width_of_hyperbolic_range_eV": 0.0, "absorption_of_a_small_sphere_in_water_um2_per_um3": {"400 to 700 nm": 14, "700 to 1350 nm": 3.9}, "mean_interband_ε2_from_800_to_2500_nm": 39}, "structure": {"cell": {"a": 5.794, "c": 14.043}, "sites": [["Li", "3a", 0, 0, 0], ["La", "6c", 0, 0, 0.3829], ["Al", "9d", 0.5, 0, 0.5]], "relaxed_in": "r²SCAN", "starting_structure": "a calculated one from the Alexandria database"}, "ground_state": {"method": "r²SCAN", "program": "dft", "energy_above_hull_meV_per_atom": 8, "magnetic_order": "none"}, "notes_on_the_results": {"notes": ["The free electrons' plasma energy is 4.13 eV (4.6 across c and 2.9 along c). The plasmon is given for light polarised across c, where the crystal conducts best. With the transitions between bands, the lowest plasmon lies at 12.35 eV, where that polarisation's ε₁ rises through zero and ε₂, with the free electrons' part, is 0.23.", "Up to 8 eV, the mean ε₂ of the transitions between bands has a local peak of 45 at 0.9 eV. For light polarised across c, the ε₂ of the transitions between bands is already over 1 at 0.3 eV, the lowest energy that is looked at, so no onset is given. A clear window, in which it stays under 1 just above the plasmon, is looked for only where the plasmon lies under 5 eV.", "At 633 nm, depending on the polarisation, it reflects 60% across c and 65% along c, a contrast of 4 points by the unrounded values.", "The absorption of a small sphere of it in water has no strong, clear peak between 0.5 and 5 eV, but rises to 87 μm² per μm³ by 5 eV. The sphere's plasmon needs ε₁ near −3.5 and a small ε₂.", "From 0.45 eV to 1.85 eV, ε₁ is negative for one polarisation and positive for another. But to count as hyperbolic it has to be larger in size than ε₂ in both, and no such range is 0.05 eV wide. Within that stretch it comes nearest at 0.55 eV, where ε is −31 + 57i across c and 14 + 26i along c."]}, "run_times": {"this_property": ["r²SCAN single point with independent-particle optics (6 atoms, 432 k-points, 81 bands, k·p interpolation between the k-points): 47 s on 4 vCPUs (Intel Xeon)."]}}